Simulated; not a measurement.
{"formula": "Tl2RuBr2F4", "space_group": "P-1", "property": "magnetic ordering temperature, exchange couplings and magnons", "method": {"name": "r²SCAN fit to collinear orders' energies, with a classical Monte Carlo", "program": "The DFT code and UppASD 6.0.2", "known_error": "On insulators in our tests, it came within a quarter of the measured ordering temperature for 8 of 17, and was mostly too high."}, "notes": ["These values belong to the calculated collinear order, which may well not be the real one, and another order would have others.", "The couplings are from the energies of collinear orders, with the relaxed crystal held. 14 runs were made, in cells of up to 72 atoms. The k-meshes have 12 to 24 points.", "The model leaves out anisotropy, which can hold a collinear order against a small gain.", "The Curie–Weiss temperature is much rougher than an ordering temperature, and can have the wrong sign where couplings compete.", "A coupling's neighbours are the number of such pairs that an atom of its first site has, on average.", "With the same couplings, quantum spins S would have mean-field and Curie–Weiss temperatures (S + 1)/S times as large as these classical ones.", "The values leave out spin–orbit coupling.", "The remaining notes are on the crystal's structure and ground state.", "The magnetic orders were compared without spin–orbit coupling, which is strong on Ru, and can change which is lowest.", "r²SCAN can choose the wrong magnetic order, or give one to a crystal that really has none."], "caution": "Some of these results are doubtful; see the notes after them.", "values": {"neel_temperature_K": null, "mean_field_temperature_K": null, "curie_weiss_temperature_K": -32, "model_keeps_the_order": false, "magnon_bandwidth_meV": null, "mean_spins_with_what_they_induce_μB": {"Ru": 2.0}, "chief_couplings": [{"pair": "Ru–Ru", "distance_Å": 6.31, "neighbours": 2, "spins": "half opposed", "J_meV": -0.13}, {"pair": "Ru–Ru", "distance_Å": 6.49, "neighbours": 2, "spins": "opposed", "J_meV": 0.05}, {"pair": "Ru–Ru", "distance_Å": 6.59, "neighbours": 2, "spins": "half opposed", "J_meV": 0.43}, {"pair": "Ru–Ru", "distance_Å": 6.92, "neighbours": 2, "spins": "opposed", "J_meV": -5.28}, {"pair": "Ru–Ru", "distance_Å": 6.98, "neighbours": 2, "spins": "half opposed", "J_meV": 0.02}, {"pair": "Ru–Ru", "distance_Å": 7.27, "neighbours": 2, "spins": "parallel", "J_meV": 0.78}, {"pair": "Ru–Ru", "distance_Å": 9.04, "neighbours": 2, "spins": "half opposed", "J_meV": -0.06}]}, "structure": {"cell": {"a": 6.309, "b": 6.494, "c": 6.591, "alpha": 92.61, "beta": 115.16, "gamma": 113.99}, "sites": [["Tl", "2i", 0.4924, 0.2811, 0.7281], ["Ru", "1a", 0, 0, 0], ["Br", "2i", 0.0732, 0.7519, 0.7629], ["F", "2i", 0.2533, 0.9807, 0.2757], ["F", "2i", 0.2818, 0.2808, 0.0015]], "relaxed_in": "r²SCAN", "starting_structure": "a calculated one from the Alexandria database"}, "ground_state": {"method": "r²SCAN", "program": "dft", "energy_above_hull_meV_per_atom": 0, "magnetic_order": "antiferromagnetic"}, "notes_on_the_results": {"notes": ["They are fitted to E = −Σ J e·e over pairs of unit vectors, so a positive J favours parallel spins. There are 7 couplings, out to 9.0 Å, which take in those of longer bonds. The fit misses the energies by 0.01 meV per spin, where those energies span 13 meV per spin. One of the orders lies 0.64 meV per spin below the calculated order.", "All of one atom's couplings add up to: Ru +12.0 meV. In such a sum each counts as positive where it favours this order. In the model, parallel spins lie 10 meV per spin above this order, with the structure held.", "Cooled in UppASD, the model ends in another collinear order, 0.64 meV per spin below this order. That gain is 9.6% of the cooled state's energy. In that state the Ru–Ru pairs at 6.31 Å that are parallel in this order have a mean cosine of −1.00, and the Ru–Ru pairs at 6.59 Å that are opposed in this order have a mean cosine of +1.00.", "In a classical Monte Carlo (UppASD) the cooled state orders at 28 K, against 51 K in mean field. Since that state isn't the collinear order that was calculated, neither of its temperatures is given as a value.", "The remaining notes are on the crystal's structure and ground state.", "The crystal's relaxation began in space group I4/mmm with 9 atoms in the primitive cell, and didn't keep that symmetry.", "The ground state's band edges weren't searched for again with spin–orbit coupling, so its gap with that may be too wide.", "Without a U, the gap in r²SCAN of a compound with moments on an open d shell can be several times too narrow."]}, "run_times": {"this_property": ["r²SCAN single point, 14 runs (spin-polarised): from 22 s (36 atoms, 24 k-points) to 1.7 min (72 atoms, 12 k-points) on 16 vCPUs, summing to 12 min.", "UppASD, classical Heisenberg Monte Carlo temperature scan with the model's ground state (4 spins and 28 couplings per cell, supercells of some thousands of spins): 27 s on 16 vCPUs (Intel Xeon).", "Together these used 3.2 vCPU-hours."]}}